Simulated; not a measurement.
{"formula": "MgZr2Al", "space_group": "P4/mmm", "property": "Bader charges", "method": {"name": "r²SCAN, with Bader's analysis of an all-electron density by linearised augmented plane waves (LAPW), on the structure that was relaxed by PAW", "program": "The DFT code, after a first analysis in the DFT code", "known_error": "LAPW is used since a first analysis by PAW showed a very flat density between the atoms. There a small change of the density can create, remove or multiply the electrons outside the atoms, and the DFT code warns that even a small error or strain can change an atom's charge by over 1 e. We give no figure for LAPW's own error, and these values are for one functional, one volume and one k-mesh, and for its default basis. A larger basis can still change or remove a faint maximum."}, "notes": ["A Bader charge is not an oxidation state: in a salt it's usually smaller, and in an alloy it also counts how the atoms share the space.", "Our own script averages the atoms' charges, and gives any maximum of the density on a bond between two like atoms of a non-metal or metalloid to those atoms.", "Electrons between the atoms, as in an electride, count as an atom's unless the density has a maximum there."], "values": {"mean_charges_e": {"Mg": 1.18, "Zr": -0.13, "Al": -0.83}, "mean_basin_volumes_Å3": {"Mg": 9.7, "Zr": 26.4, "Al": 20.2}, "electrons_outside_the_atoms_per_formula_unit": 0.1}, "structure": {"cell": {"a": 3.02, "c": 9.157}, "sites": [["Mg", "1a", 0, 0, 0], ["Zr", "2h", 0.5, 0.5, 0.2798], ["Al", "1b", 0, 0, 0.5]], "relaxed_in": "r²SCAN", "starting_structure": "a calculated one from the Alexandria database"}, "ground_state": {"method": "r²SCAN", "program": "dft", "energy_above_hull_meV_per_atom": 66, "magnetic_order": "none"}, "notes_on_the_results": {"notes": ["The density has maxima away from the nuclei, whose 0.10 electrons per formula unit belong to no atom.", "Those maxima are faint: on the way to a nearby nucleus the density falls by at most 0.1%. The charges of a formula unit's atoms add up to the electrons outside the atoms, and so depend on them too.", "No other run in this record confirms LAPW's figures."]}, "run_times": {"this_property": ["r²SCAN single point with Bader charges (4 atoms, 2,420 k-points): 14 s on 4 vCPUs (AMD EPYC).", "r²SCAN all-electron LAPW single point with Bader charges (4 atoms, 2,420 k-points): 63 s on 4 vCPUs (Intel Xeon).", "Together these used 5.1 vCPU-minutes."]}}